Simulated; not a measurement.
{"material": "amorphous SiO₂/largely crystalline HfO₂ with an oxide layer of 50% Ba and 50% Ta", "family": "dipole layers between amorphous silica and largely crystalline hafnia", "design": {"dopant": "Ta", "codopant": "Ba", "share": 50}, "added_cations_1e14_per_cm2": {"Ba": 3.63, "Ta": 3.63}, "method": "Learned potentials made this structure. NEP89 quenched the two films, and PET-MAD relaxed them, and then, with every mass set to 25 u, melted the middle of the stack at 5000 K, held it at 3200 K for 4.5 ps, cooled it to 1400 K in 9 ps and then to 100 K, and relaxed it. r²SCAN at 500 eV (PAW, Γ point, dipole correction) then relaxed it for up to 12 steps, towards 0.12 eV/Å. Atoms tagged 0 stayed where the potentials put them, and those tagged 2 moved as one body. The undoped stacks' and crystalline oxides' values were calculated beforehand in the DFT code, with the same PAW files. A threshold shift is the vacuum step of a blank, which is the same stack with a layer of HfO₂, less this stack's.", "check_against_measurements": "This method missed its check: for six elements, differences between mean shifts were 0.32 V off, where 0.25 was allowed and predicting no change gives 0.44. That supports a large change's direction, and not its size. The other quantities are unchecked. No measured shift was compared for Ba.", "limits": "There is no silicon channel, gate metal or fixed charge, and the layer was put at the interface by hand. The potentials have no explicit long-range electrostatics. PET-MAD's energies favour large dipoles more than r²SCAN's do, so it probably exaggerates differences between layers. The slab's free faces can set its gap. The melt's height is fixed by an assumed volume for each oxide, which the added thickness mostly repeats.", "note": "This is one small glass. Its step scatters from glass to glass by 0.6 to 1.2 V, depending on the layer, so only the mean of many is a prediction. A state's shares are as the DFT code divides it among the atoms, and another division would give other shares.", "zero_of_the_shifts": "The blank only adds HfO₂ to HfO₂, which should shift nothing, yet its vacuum step lies 0.26 ± 0.05 V from that of the stack with no layer, for an unknown cause. So the zero of these shifts is unsure by about that much, and those from the blank were mostly more negative than the measured ones.", "threshold_shift_of_all_cells_V": {"mean": -0.731, "standard_error": 0.082, "cells": 128, "mean_from_the_stack_with_no_layer": -0.466}, "r2SCAN": {"vacuum_step_hafnia_less_silica_eV": 0.304, "slab_gap_eV": 3.604, "highest_filled_state_shares": {"O": 0.96, "Si": 0.0, "Hf": 0.01, "Ta": 0.01, "Ba": 0.02}, "lowest_empty_state_shares": {"O": 0.72, "Si": 0.2, "Hf": 0.0, "Ta": 0.01, "Ba": 0.07}, "threshold_shift_V": -1.255, "largest_force_left_eV_per_angstrom": 0.089, "dopants": {"Ba": {"effective_coordination_number": 4.73, "oxygen_bond_angstrom": 2.689, "share_of_its_oxygens_on_Si": 0.17, "share_of_its_oxygens_on_Hf": 0.61}, "Ta": {"effective_coordination_number": 5.06, "oxygen_bond_angstrom": 1.953, "share_of_its_oxygens_on_Si": 0.0, "share_of_its_oxygens_on_Hf": 0.71}}, "Si_O_Si_bridges": 47, "oxygens_on_one_Si": 2, "O_O_bonds": 0}, "structure_from_the_learned_potentials": {"cell_angstrom": [10.5, 10.5, 30.0], "elements": "O O O O Si O O Si O O O Si O O Si O O Si O O O O O O O O O O Si O Si O Si O O Si O Si O O O O Si O Si O O Si O O Si Si Si O O Si O O O O O Si Si O Si Si O Si Si Si O O O O O O O O O O Hf Hf Hf Hf Hf O Hf O O Hf Hf O O O O O O O O Hf O O O Hf Hf O Hf O O Hf Hf O Hf O O Hf O O O O O O Hf O O Hf Hf Hf O O Hf Hf Hf O Hf O O O O O O O O O O O Ta O Ta Ba O O O Ba O O O O Ta O Ba Ta Ba O O O", "tags": "0100001010110000100011001011011001110111011010101010100011111110001101102121212122212111221212222211221212211112222121111221121121112222111112211111111111111111111111", "positions_angstrom": [[1.927, 1.31, 7.777], [6.717, 6.342, 12.402], [3.949, 4.829, 6.006], [0.362, 1.265, 5.656], [1.901, 1.433, 6.145], [4.692, 8.739, 5.522], [5.076, 4.023, 12.431], [2.369, 4.428, 6.136], [1.105, 1.347, 12.546], [0.579, 6.617, 7.58], [1.35, 6.122, 12.033], [5.56, 5.449, 11.709], [9.398, 4.539, 7.357], [5.057, 4.369, 8.207], [8.849, 8.543, 6.202], [2.846, 0.21, 5.63], [0.883, 9.304, 12.051], [0.757, 1.27, 8.894], [10.086, 7.746, 5.481], [2.122, 8.178, 6.001], [9.231, 0.4, 12.178], [9.193, 5.748, 11.942], [7.41, 8.107, 5.569], [7.438, 3.297, 8.583], [5.173, 2.706, 10.154], [5.612, 6.641, 6.816], [4.932, 7.891, 9.637], [2.493, 8.158, 10.381], [5.364, 5.053, 6.776], [0.246, 3.778, 12.026], [4.382, 2.767, 11.569], [6.166, 9.104, 7.64], [8.04, 3.655, 7.105], [2.804, 3.109, 11.603], [0.107, 5.13, 9.714], [8.904, 8.26, 9.358], [9.86, 1.13, 8.089], [0.2, 0.021, 12.86], [4.551, 1.257, 12.163], [0.833, 2.399, 10.005], [2.357, 2.89, 5.583], [8.338, 9.673, 9.969], [8.086, 6.878, 11.66], [6.804, 4.389, 6.295], [1.243, 2.603, 11.555], [1.598, 4.3, 7.592], [4.431, 9.07, 11.941], [5.981, 8.136, 6.332], [6.715, 10.455, 11.919], [1.528, 5.65, 5.382], [5.183, 10.425, 11.43], [9.491, 1.085, 6.502], [6.056, 3.78, 9.303], [8.904, 10.156, 6.05], [3.611, 9.394, 7.828], [0.962, 7.053, 6.063], [4.229, 6.379, 11.608], [10.405, 8.052, 9.93], [7.991, 7.093, 10.041], [1.074, 10.369, 9.683], [6.326, 4.964, 10.37], [8.165, 9.841, 11.58], [3.957, 7.845, 10.939], [8.875, 8.168, 7.776], [4.966, 9.235, 8.719], [0.256, 5.11, 8.095], [0.765, 10.214, 19.05], [0.193, 5.324, 11.356], [3.306, 9.262, 6.229], [1.106, 8.972, 10.493], [5.089, 10.452, 9.802], [8.444, 2.309, 6.282], [2.566, 6.608, 24.556], [2.418, 0.446, 20.907], [2.562, 1.359, 24.559], [4.654, 6.618, 15.359], [6.064, 9.048, 24.615], [8.674, 1.089, 18.933], [4.311, 1.398, 22.605], [2.194, 6.993, 15.986], [9.565, 5.237, 23.085], [4.314, 2.652, 24.189], [0.815, 7.9, 24.187], [9.922, 4.066, 19.419], [7.813, 7.901, 24.187], [7.81, 9.857, 17.476], [0.984, 6.79, 20.546], [9.503, 0.018, 20.983], [7.813, 1.401, 22.604], [0.814, 2.65, 24.188], [0.539, 1.252, 20.416], [2.565, 9.049, 24.619], [9.984, 8.455, 17.153], [0.816, 4.122, 22.799], [0.81, 1.4, 22.603], [2.565, 3.8, 24.617], [9.563, 6.605, 24.557], [7.812, 6.651, 22.602], [4.075, 5.791, 18.547], [5.976, 9.753, 18.699], [6.062, 6.608, 24.557], [9.564, 3.796, 24.61], [9.83, 7.848, 20.063], [2.567, 10.487, 23.09], [9.306, 9.478, 18.931], [6.064, 1.359, 24.559], [6.064, 5.237, 23.086], [0.67, 5.614, 18.931], [9.645, 5.486, 21.016], [7.936, 6.688, 20.396], [2.655, 9.504, 19.463], [7.814, 9.374, 22.799], [6.064, 10.488, 23.089], [9.565, 9.045, 24.61], [6.065, 3.799, 24.614], [7.695, 1.66, 20.586], [4.312, 6.649, 22.6], [9.464, 5.824, 16.342], [6.072, 5.962, 20.868], [2.282, 1.959, 16.086], [3.969, 0.1, 18.447], [4.314, 4.122, 22.8], [4.314, 7.899, 24.187], [5.279, 8.68, 16.798], [1.212, 4.543, 16.629], [7.815, 2.652, 24.188], [3.8, 7.241, 17.266], [0.66, 6.626, 17.155], [4.314, 9.372, 22.8], [2.592, 5.404, 20.963], [9.054, 9.722, 15.757], [4.197, 6.608, 20.405], [9.566, 10.487, 23.087], [0.818, 9.373, 22.8], [2.565, 5.237, 23.087], [7.814, 4.124, 22.798], [6.188, 0.22, 20.591], [9.164, 3.379, 17.603], [8.261, 5.321, 18.903], [7.441, 8.461, 19.577], [6.603, 3.116, 20.169], [9.565, 1.355, 24.56], [0.813, 6.648, 22.602], [0.893, 2.648, 18.928], [10.452, 10.069, 14.348], [7.126, 3.31, 16.327], [0.676, 2.708, 16.553], [6.76, 6.53, 17.374], [6.42, 7.211, 15.66], [2.383, 5.188, 14.197], [8.371, 8.369, 12.248], [4.542, 8.285, 19.281], [2.555, 8.028, 20.899], [8.305, 3.223, 13.764], [7.738, 0.904, 15.35], [7.601, 8.517, 14.974], [10.364, 2.996, 14.923], [2.034, 7.826, 18.344], [7.944, 4.99, 16.943], [9.576, 2.731, 20.847], [4.258, 2.502, 19.973], [7.941, 1.647, 17.11], [4.447, 0.742, 15.936], [6.196, 1.22, 17.84], [9.864, 0.985, 16.733], [7.26, 5.585, 15.105]]}, "structure_after_r2SCAN": {"cell_angstrom": [10.5, 10.5, 30.0], "elements": "O O O O Si O O Si O O O Si O O Si O O Si O O O O O O O O O O Si O Si O Si O O Si O Si O O O O Si O Si O O Si O O Si Si Si O O Si O O O O O Si Si O Si Si O Si Si Si O O O O O O O O O O Hf Hf Hf Hf Hf O Hf O O Hf Hf O O O O O O O O Hf O O O Hf Hf O Hf O O Hf Hf O Hf O O Hf O O O O O O Hf O O Hf Hf Hf O O Hf Hf Hf O Hf O O O O O O O O O O O Ta O Ta Ba O O O Ba O O O O Ta O Ba Ta Ba O O O", "tags": "0100001010110000100011001011011001110111011010101010100011111110001101102121212122212111221212222211221212211112222121111221121121112222111112211111111111111111111111", "positions_angstrom": [[1.927, 1.31, 7.777], [6.786, 6.246, 12.418], [3.949, 4.829, 6.006], [0.362, 1.265, 5.656], [1.901, 1.433, 6.145], [4.692, 8.739, 5.522], [5.088, 4.018, 12.405], [2.369, 4.428, 6.136], [1.166, 1.442, 12.391], [0.579, 6.617, 7.58], [1.414, 6.281, 11.946], [5.581, 5.439, 11.703], [9.398, 4.539, 7.357], [5.057, 4.369, 8.207], [8.849, 8.543, 6.202], [2.846, 0.21, 5.63], [0.901, 9.348, 12.111], [0.757, 1.27, 8.894], [10.086, 7.746, 5.481], [2.122, 8.178, 6.001], [9.275, 0.392, 12.205], [9.282, 5.863, 11.948], [7.41, 8.107, 5.569], [7.438, 3.297, 8.583], [5.256, 2.677, 10.145], [5.612, 6.641, 6.816], [4.926, 7.88, 9.614], [2.522, 8.234, 10.389], [5.364, 5.053, 6.776], [0.336, 3.898, 11.969], [4.403, 2.777, 11.522], [6.166, 9.104, 7.64], [8.04, 3.655, 7.105], [2.854, 3.168, 11.376], [0.105, 5.189, 9.697], [8.912, 8.292, 9.372], [9.86, 1.13, 8.089], [0.278, 0.154, 12.844], [4.516, 1.272, 12.126], [0.776, 2.476, 9.921], [2.357, 2.89, 5.583], [8.345, 9.692, 9.999], [8.094, 6.908, 11.673], [6.804, 4.389, 6.295], [1.288, 2.715, 11.44], [1.598, 4.3, 7.592], [4.479, 9.077, 11.929], [5.981, 8.136, 6.332], [6.724, 10.515, 11.913], [1.528, 5.65, 5.382], [5.196, 10.451, 11.427], [9.491, 1.085, 6.502], [6.067, 3.787, 9.299], [8.904, 10.156, 6.05], [3.611, 9.394, 7.828], [0.962, 7.053, 6.063], [4.28, 6.412, 11.626], [10.42, 8.104, 9.941], [8.004, 7.118, 10.053], [1.081, 10.411, 9.73], [6.309, 4.996, 10.334], [8.173, 9.877, 11.621], [3.979, 7.863, 10.94], [8.875, 8.168, 7.776], [4.966, 9.235, 8.719], [0.256, 5.11, 8.095], [1.185, 11.182, 19.193], [0.267, 5.436, 11.325], [3.306, 9.262, 6.229], [1.118, 9.009, 10.548], [5.1, 10.451, 9.792], [8.444, 2.309, 6.282], [3.011, 7.591, 24.719], [2.864, 1.407, 21.043], [3.007, 2.342, 24.722], [5.092, 7.606, 15.433], [6.509, 10.031, 24.777], [9.121, 2.044, 19.069], [4.756, 2.381, 22.767], [2.586, 7.744, 16.057], [10.01, 6.22, 23.247], [4.759, 3.634, 24.352], [1.26, 8.883, 24.349], [10.402, 5.05, 19.521], [8.258, 8.884, 24.349], [8.229, 10.8, 17.657], [1.396, 7.73, 20.755], [9.95, 1.003, 21.133], [8.258, 2.384, 22.767], [1.259, 3.633, 24.35], [0.996, 2.211, 20.565], [3.01, 10.032, 24.781], [10.38, 9.402, 17.317], [1.261, 5.105, 22.961], [1.255, 2.382, 22.765], [3.01, 4.783, 24.779], [10.008, 7.588, 24.719], [8.256, 7.633, 22.764], [4.473, 6.8, 18.682], [6.412, 10.71, 18.911], [6.507, 7.59, 24.719], [10.009, 4.779, 24.772], [10.274, 8.812, 20.231], [3.012, 11.47, 23.252], [9.738, 10.426, 19.119], [6.509, 2.341, 24.722], [6.509, 6.22, 23.248], [1.138, 6.638, 19.08], [10.089, 6.431, 21.162], [8.38, 7.636, 20.553], [3.094, 10.476, 19.562], [8.259, 10.357, 22.961], [6.509, 11.47, 23.252], [10.01, 10.028, 24.773], [6.51, 4.782, 24.776], [8.186, 2.667, 20.746], [4.757, 7.631, 22.762], [9.938, 6.778, 16.444], [6.514, 6.923, 21.01], [2.73, 2.885, 16.25], [4.43, 1.096, 18.611], [4.759, 5.104, 22.962], [4.759, 8.882, 24.349], [5.692, 9.619, 16.948], [1.602, 5.405, 16.892], [8.26, 3.634, 24.35], [4.207, 8.172, 17.319], [1.089, 7.618, 17.301], [4.759, 10.355, 22.963], [3.032, 6.372, 21.127], [9.408, 10.634, 15.933], [4.637, 7.574, 20.544], [10.011, 11.47, 23.25], [1.263, 10.356, 22.963], [3.01, 6.219, 23.249], [8.259, 5.106, 22.96], [6.657, 1.232, 20.724], [9.59, 4.318, 17.739], [8.756, 6.322, 19.01], [7.879, 9.412, 19.765], [7.109, 4.096, 20.233], [10.01, 2.338, 24.722], [1.258, 7.631, 22.765], [1.324, 3.577, 19.033], [10.729, 10.513, 14.407], [7.563, 4.279, 16.468], [1.112, 3.593, 16.726], [7.207, 7.484, 17.497], [6.832, 8.169, 15.781], [2.369, 5.826, 14.376], [8.294, 8.393, 12.29], [5.006, 9.288, 19.501], [2.949, 8.974, 20.948], [8.697, 4.001, 14.008], [8.121, 1.85, 15.514], [7.95, 9.521, 15.06], [10.911, 3.991, 15.02], [2.533, 8.946, 18.256], [8.403, 5.971, 17.057], [10.051, 3.72, 20.958], [4.734, 3.435, 20.136], [8.349, 2.612, 17.287], [4.9, 1.612, 16.113], [6.62, 2.173, 17.972], [10.278, 1.929, 16.792], [7.712, 6.563, 15.223]]}, "run_times": ["melt and quench of 2 cells with the learned potential PET-MAD, 64 runs (166 atoms): 1,967 to 9,373 s each on 4 vCPUs (AMD EPYC, Intel Xeon).", "r²SCAN relaxation, 128 runs (166 atoms): 128 to 1,095 s each on 16 vCPUs (AMD EPYC, Intel Xeon).", "HSE06 single point, 4 runs (166 atoms): 546 to 1,048 s each on 16 vCPUs (AMD EPYC, Intel Xeon)."]}